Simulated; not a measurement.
{"compound": "Rh(C15H21Si)", "formula": "C15H21RhSi", "g_per_mol": 332.3, "ligands_with_charges_guessed_from_their_bond_lengths": {"C15H21Si": "CC1=C(C)C(C[Si](C)(C)c2ccc[cH-]2)=C1C, bound by 9 C in the start"}, "crystal": "This packing is hypothetical. The start is the measured structure of Co(C15H21Si) (at 193 K, Chadha et al., 2007, doi:10.1021/om700900e; COD 4074071), with its Co replaced by Rh. A real crystal of the compound, if there is one, may pack or join in another way, which would probably make it less volatile. As it's used here, it's in P-1 and is made of molecules, with 4 C15H21RhSi in a primitive cell.", "method": "Plane-wave PAW DFT in VASP 6.6.1, at 520 eV, without spin–orbit coupling. rev-vdW-DF2 relaxed the crystal, with its cell and in its starting symmetry unless a mode at Γ proved clearly unstable, and the free molecule. r²SCAN-D4, r²SCAN+rVV10 and, in all but the dearest crystals, PBE0-D4 are single points on those structures. The compound is taken to stay this crystal and to evaporate whole: melting, other crystal forms, the loss of a ligand and decomposition weren't calculated, so a value doesn't show that it can be sublimed. Each molecule is in a cube that keeps it over 9 Å from its images, with a dipole correction. The crystal's k-mesh is 2×2×1 for its energies, in a primitive cell of 8.2×8.9×20.4 Å, and repeats over at least 10.5 Å for its relaxation. PBE0's exact exchange is cut off at 7 Å in both phases. No larger or smaller molecule was tried in the vapour. Its vibrations weren't calculated, so it has no vapour pressure, and the crystal's stability is untested.", "known_errors": ["In a check against measurements, rev-vdW-DF2 met our marks for enthalpies and temperatures, but missed our mark for changes between like compounds. They're mostly halides, carbonyls, cyclopentadienyls and β-diketonates, with no amide or alkoxide. Some vibrations, single points and gases' shapes were redone after its first scores.", "On 69 measured crystals the enthalpy's mean error was 13% in rev-vdW-DF2, 13% in r²SCAN-D4, 19% in r²SCAN+rVV10 and 11% in PBE0-D4, with biases of +8%, +3%, +17% and +3%. Part of that is the measurements', as two of one compound differ by 13% on average, in the 39 that have several. In rev-vdW-DF2 the change between 92 like pairs was off by 14 kJ/mol (81% of its mean size), with the right sign in 40 of the 53 changes of 10 kJ/mol or more.", "On 29, the kelvins at which a measured pressure is reached were off by 8%, 12%, 8% and 12%, in that order of methods, and the pressures by a mean 1.0, 1.6, 1.0 and 1.7 powers of ten. For the 16 metal-organics, hypothetical packings included, log10 of the calculated pressure over the measured one averaged +1.2, +1.9, +0.1 and +2.4, and 9 M(acac)3's entropies of sublimation were 12 to 20% too high, which r²SCAN+rVV10's high enthalpies offset.", "Hypothetical packings were off by 24% in 25 enthalpies and 15% in 6 temperatures, in rev-vdW-DF2. The worst temperature, ZrBr4's, was off by -44%.", "A second DFT program, our DFT code, repeated 44 early crystals' static energies on the same structures. It differed by a mean 1.5% in r²SCAN+rVV10, but was always lower in rev-vdW-DF2: by 4 to 7% for compounds with carbon, and by up to 18% for halides.", "In small crystals, 680 eV (six tested) or finer grids (five) moved the static energies by 0.6% at most. Another 3 Å on the least vacuum and the mesh's least repeat (eleven) moved them by up to 0.3%, or 2% in SbI3. A larger cell for the vibrations moved six crystals' entropies by up to 1.6%, and their lowest optical modes by up to 7%, but in 39 whose first cell had forces of over 0.04 eV/Å it moved the entropy by up to 6%, and in 17 of those a low mode by 10 to 58%. ", "For a random 30 early molecules of over 35 atoms, a longer search of the gas's shapes, from another seed, gained at most 0.6 kJ/mol (0.3% of the static energy). "], "spin": {"net_unpaired_electrons": "0", "about": "No other spin of the crystal's own molecule was calculated."}, "sublimation": [{"change": "Rh(C15H21Si), crystal → Rh(C15H21Si), gas", "static_energy_kJ_per_mol": {"rev-vdW-DF2": 105.9, "r²SCAN-D4": 98.5, "r²SCAN+rVV10": 110.3, "PBE0-D4": 98.2, "range": "12.1 kJ/mol, 12% of their mean size"}, "enthalpy_at_298_K_kJ_per_mol_guessed_as_2RT_less": {"rev-vdW-DF2": 101.0, "r²SCAN-D4": 93.6, "r²SCAN+rVV10": 105.4, "PBE0-D4": 93.2, "range": "12.2 kJ/mol, 12% of their mean size"}}], "parts_of_the_first_static_energy_kJ_per_mol": {"parting_the_rigid_molecules_in_rev-vdW-DF2": 108.0, "their_relaxing_in_the_gas_in_rev-vdW-DF2": -2.1, "the_D4_term_of_r²SCAN-D4": 65.5, "the_D4_term_of_PBE0-D4": 106.9}, "in_rev-vdW-DF2": {"mean_bonds_Å": {"relaxed_crystal": {"Rh–C": 2.181}, "gas": {"Rh–C": 2.179}}, "crystal": {"density_g_per_cm3": 1.517, "short_contacts_between_molecules_Å": {"C···H": 2.52, "Si···H": 3.22, "H···H": 2.25, "Rh···C": 3.99}, "space_group": "P-1", "hall_symbol": "-P 1", "cell_Å_and_degrees": [8.155, 8.918, 20.443, 86.678, 85.686, 79.17], "fractional_sites": "Rh 0.2093 0.8366 0.4122; Rh 0.7501 0.3694 0.0826; Si 0.2738 0.8136 0.2603; Si 0.7436 0.2814 0.2338; C 0.2944 0.6347 0.5502; C 0.1963 0.4732 0.4088; C 0.5901 0.8168 0.4549; C 0.3588 0.9178 0.1864; C 0.1391 0.6823 0.2333; C 0.4570 0.6992 0.3071; C 0.9542 0.0006 0.4124; C 0.0840 0.0874 0.4150; C 0.9858 0.9171 0.3536; C 0.1953 0.0579 0.3575; C 0.3311 0.6628 0.4787; C 0.2885 0.5978 0.4192; C 0.4520 0.7396 0.4395; C 0.4089 0.6761 0.3793; C 0.1376 0.9496 0.3187; C 0.9504 0.2604 0.9410; C 0.1512 0.2970 0.0866; C 0.6707 0.0587 0.0300; C 0.5798 0.2169 0.2931; C 0.9044 0.3545 0.2776; C 0.8460 0.1106 0.1816; C 0.6380 0.6243 0.0905; C 0.5047 0.5434 0.0834; C 0.7191 0.5643 0.1488; C 0.5044 0.4335 0.1375; C 0.9120 0.2316 0.0123; C 0.9956 0.2438 0.0726; C 0.7971 0.1450 0.0494; C 0.8797 0.1567 0.1102; C 0.6390 0.4429 0.1783; H 0.3838 0.5373 0.5703; H 0.1675 0.6096 0.5604; H 0.3008 0.7357 0.5778; H 0.2772 0.3600 0.4165; H 0.1534 0.4782 0.3588; H 0.0859 0.4781 0.4438; H 0.5637 0.8721 0.5023; H 0.6109 0.9052 0.4167; H 0.7091 0.7337 0.4577; H 0.4430 0.8371 0.1545; H 0.4297 0.0030 0.2009; H 0.2557 0.9783 0.1573; H 0.0355 0.7477 0.2058; H 0.0840 0.6222 0.2754; H 0.2130 0.5960 0.2010; H 0.5074 0.5902 0.2833; H 0.5596 0.7656 0.3022; H 0.8497 0.0015 0.4488; H 0.0917 0.1659 0.4529; H 0.9105 0.8379 0.3384; H 0.3070 0.1072 0.3456; H 0.0092 0.3620 0.9321; H 0.8356 0.2790 0.9142; H 0.0366 0.1617 0.9195; H 0.1435 0.3359 0.1372; H 0.1737 0.3925 0.0525; H 0.2620 0.2043 0.0814; H 0.5999 0.1203 0.9897; H 0.5810 0.0406 0.0715; H 0.7316 0.9453 0.0124; H 0.6325 0.1147 0.3230; H 0.4787 0.1886 0.2658; H 0.5231 0.3082 0.3264; H 0.8461 0.4582 0.3037; H 0.9628 0.2683 0.3137; H 0.0046 0.3845 0.2429; H 0.9610 0.0499 0.2038; H 0.7591 0.0284 0.1844; H 0.6694 0.7175 0.0582; H 0.4177 0.5641 0.0445; H 0.8263 0.6013 0.1673; H 0.4197 0.3523 0.1455"}, "gas": {"Rh(C15H21Si)": {"search": "The learned potential OrbMol-v2 relaxed 16 shaken starts, with any groups turned, and no other isomer tried. DFT relaxed the shape that it has in the crystal's start, and the potential's lowest. They ended within 0.3 kJ/mol.", "ligand_atoms_at_bonding_distance": "Rh has 9 C", "dipole_D": 1.62, "structure_Å": "Rh -0.006 -0.200 0.728; Si 0.439 1.509 -1.848; C -1.483 -2.991 1.735; C -2.954 -0.721 -0.523; C 1.547 -2.910 -0.105; C 1.896 2.158 -2.846; C -1.117 2.462 -2.307; C 0.222 -0.365 -2.251; C 0.086 1.520 2.257; C 1.390 0.949 2.129; C -0.315 1.995 0.969; C 1.795 1.081 0.759; C -0.947 -2.121 0.656; C -1.557 -1.180 -0.293; C 0.298 -2.103 -0.120; C -0.303 -1.150 -1.072; C 0.734 1.716 0.009; H -1.908 -3.927 1.324; H -2.281 -2.481 2.297; H -0.694 -3.269 2.450; H -3.525 -1.469 -1.103; H -2.983 0.225 -1.086; H -3.480 -0.564 0.431; H 1.850 -3.151 0.925; H 2.378 -2.368 -0.583; H 1.412 -3.863 -0.648; H 1.749 2.007 -3.927; H 2.831 1.648 -2.562; H 2.037 3.236 -2.668; H -0.981 3.538 -2.114; H -1.993 2.126 -1.732; H -1.350 2.338 -3.377; H -0.406 -0.511 -3.151; H 1.221 -0.762 -2.512; H -0.488 1.607 3.176; H 1.989 0.532 2.935; H -1.270 2.464 0.740; H 2.742 0.735 0.347"}}}, "run_times": ["r²SCAN single point on a molecule, to choose its spin, in VASP (38 atoms): 72 s on 16 vCPUs (AMD EPYC).", "rev-vdW-DF2 relaxation of a crystal and its cell in VASP (152 atoms): 5,324 s on 16 vCPUs (AMD EPYC).", "single points on a crystal, up to r²SCAN+rVV10, in VASP (152 atoms): 1,046 s on 16 vCPUs (AMD EPYC).", "single points on a crystal, up to PBE0, in VASP (152 atoms): 3,613 s on 16 vCPUs (AMD EPYC).", "rev-vdW-DF2 single point on a molecule in its crystal's shape, in VASP, 2 runs (38 atoms): 111 to 120 s each on 16 vCPUs (AMD EPYC, Intel Xeon).", "a search of a molecule's shapes, with the learned potential OrbMol-v2 (38 atoms): 76 s on 8 vCPUs (AMD EPYC).", "rev-vdW-DF2 relaxation of a molecule in VASP, 2 runs (38 atoms): 1,063 to 1,149 s each on 16 vCPUs (AMD EPYC).", "single points on a molecule, up to r²SCAN+rVV10, in VASP (38 atoms): 432 s on 16 vCPUs (AMD EPYC).", "single points on a molecule, up to PBE0, in VASP (38 atoms): 231 s on 16 vCPUs (Intel Xeon)."]}